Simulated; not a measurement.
{"formula": "Hf4C2SeS", "space_group": "P-6m2", "property": "optical response and colour of a metal", "method": {"name": "r²SCAN", "program": "dft", "known_error": "In our tests on 21 metals, its reflectance near 633 nm missed the measured one by 4 percentage points in the median, but by 19 to 28 in copper, TiN and AuAl₂, and in an earlier test by 38 in VN."}, "notes": ["The spectrum is that of independent particles, without local fields or spin–orbit coupling. The free electrons' damping isn't calculated, but taken as 0.1 eV. The transitions between bands are smeared by 0.1 eV, and their lifetimes, which would smooth peaks and dips, are left out.", "A reflectance is a flat surface's at normal incidence, and the colour is that of its mirror reflection in daylight. They and ε are means over polarisations. The film is free-standing and has that mean ε, and the sunlight is AM1.5G. The sphere is far smaller than the wavelength, and a value for a range is a mean over photon energy.", "The lowest plasmon is taken as the first energy at which ε₁ rises through zero with an ε₂ under 2, or under 5 if that zero is sharp. The strongest peak of energy loss can lie far higher. Over 8 eV ε₁ often grazes zero, so the plasmon can be many eV wide, and another zero could have counted. Its energy hasn't been tested against measurement."], "values": {"unscreened_plasma_energy_of_free_electrons_eV": 3.22, "least_unscreened_plasma_energy_over_polarisations_eV": 2.41, "polarisation_of_plasmon_and_onset": "across c", "lowest_plasmon_eV": 21.35, "interband_onset_eV": null, "reflectance_percent": {"450 nm": 38, "550 nm": 47, "633 nm": 55, "650 nm": 56}, "permittivity_at_633_nm": {"ε1": -3.2, "ε2": 13}, "interband_ε2": {"0.5 eV": 38, "0.75 eV": 33, "1 eV": 33, "1.25 eV": 29, "1.5 eV": 24, "2 eV": 12, "3 eV": 7.9, "5 eV": 7.8}, "plasmonic_quality_−ε1/ε2_at_633_nm": 0.24, "colour_CIELAB": {"L*": 75, "a*": 2, "b*": 11, "C*": 11}, "sunlight_absorbed_by_an_opaque_piece_percent": 47, "daylight_through_a_10_nm_film_percent": 39, "width_of_hyperbolic_range_eV": 0.0, "absorption_of_a_small_sphere_in_water_um2_per_um3": {"400 to 700 nm": 21, "700 to 1350 nm": 5.3}, "mean_interband_ε2_from_800_to_2500_nm": 31}, "structure": {"cell": {"a": 3.406, "c": 12.22}, "sites": [["Hf", "2g", 0, 0, 0.3525], ["Hf", "2h", "1/3", "2/3", 0.1584], ["C", "2i", "2/3", "1/3", 0.2554], ["Se", "1a", 0, 0, 0], ["S", "1d", "1/3", "2/3", 0.5]], "relaxed_in": "r²SCAN", "starting_structure": "a calculated one from the Open Quantum Materials Database"}, "ground_state": {"method": "r²SCAN", "program": "dft", "energy_above_hull_meV_per_atom": 2, "magnetic_order": "none"}, "notes_on_the_results": {"notes": ["The free electrons' plasma energy is 3.22 eV (3.6 across c and 2.4 along c). The plasmon is given for light polarised across c, where the crystal conducts best. That polarisation's ε₁ first rises through zero at 0.78 eV, but with an ε₂ of 38 that is too damped to count as a plasmon. The lowest zero that is sharp, or has little loss, is the plasmon at 21.35 eV.", "Up to 8 eV, the mean ε₂ of the transitions between bands has local peaks of 10 at 3.7 eV and 10 at 5.7 eV. For light polarised across c, the ε₂ of the transitions between bands is already over 1 at 0.3 eV, the lowest energy that is looked at, so no onset is given. A clear window, in which it stays under 1 just above the plasmon, is looked for only where the plasmon lies under 5 eV.", "At 633 nm, by axis, ε is −7.9 + 13i across c and 6.2 + 12i along c. Depending on the polarisation, it reflects 62% across c and 40% along c, a contrast of 22 points.", "The absorption of a small sphere of it in water has no strong, clear peak between 0.5 and 5 eV. The sphere's plasmon needs ε₁ near −3.5 and a small ε₂.", "From 1.16 eV to 2.81 eV, ε₁ is negative for one polarisation and positive for another, and that is the widest of several such stretches. But to count as hyperbolic it has to be larger in size than ε₂ in both, and no such range is 0.05 eV wide. Within that stretch it comes nearest at 2.03 eV, where ε is −6.5 + 12i across c and 6.4 + 12i along c."]}, "run_times": {"this_property": ["r²SCAN single point with independent-particle optics (8 atoms, 676 k-points, 126 bands, k·p interpolation between the k-points): 1.7 min on 4 vCPUs (AMD EPYC)."]}}